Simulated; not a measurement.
{"material": "amorphous Nd₀.₇Y₀.₃O₁.₅ on 4H-SiC", "family": "amorphous insulators on GaN and silicon carbide", "design": {"channel": "4H-SiC", "host": "Nd", "guest": "Y", "share": 0.3, "nitrogen": 0}, "what": "one cell of amorphous Nd₀.₇Y₀.₃O₁.₅", "formula": "Nd28Y12O60", "method": "Quenched from the melt with the learned potential PET-MAD, which also gave the vibrations, and relaxed with its cell in r²SCAN (our DFT code). The gap with vibrations is from one snapshot, so its difference from the gap at rest is noisy. A gap is at Γ. It passes over one filled level for every 20 anions, and up to as many empty ones that are spread over fewer than ten atoms. The optical permittivity is from r²SCAN in VASP.", "check_against_measurements": {"summary": "Barriers for holes were compared with 18 photoemission values from three groups, mostly of simple oxides on GaN. A change of insulator within one group's values was 0.63 eV off, against 1.03 eV for predicting no change, but among the metal oxides alone it was hardly better than predicting no change. Barriers for electrons failed the same check (1.6 eV off, no better than no change), and oxynitrides, the interface's own dipole and the other properties are unchecked.", "properties": {"barrier for holes": {"bar": "missed, with an error in a change of 0.63 eV, where 0.5 was allowed and predicting no change gives 1.03", "least_change_taken_as_resolved": "0.65 eV"}}, "failed": {"barrier for electrons": "an error in a change of 1.63 eV, against a bar of 0.50 and 1.60 for predicting no change"}}, "known_limit": "Against 12 measured cases on GaN and SiC, ten of this method's conduction edges were within about 0.8 eV, as often high as low. MgO's was about 3 eV too low, and that of an oxide of Al and Ti 1.5 eV too high. So a change in the barrier for electrons between insulators was no better than predicting none. Where our DFT code holds a lanthanide's 4f shell in the core, it uses pslibrary's PAW files with an added f projector. That projector was set by agreement with VASP, so a repeat in VASP isn't wholly independent.", "caveats": ["The learned potential treated Nd as La. DFT has Nd with its 4f shell in the core, so the edges leave out any 4f levels.", "By our own rule, a cell is partly crystallised if its cations' strongest Bragg peak is over half a perfect crystal's. Glassy ones have 0.15 to 0.4 of it, and some lie between.", "The hybrid's gaps of these glasses can miss those of real films by about 2 eV either way. Silica's is 9.9 eV against a measured 8.9 (Afanas'ev and Stesmans, 2000), and MgO's barriers on GaN are 2.3 eV for holes and 0.1 for electrons, against a measured 1.2 and 2.8 (Supardan and colleagues, 2019)."], "quench_ps": 13.8, "partly_crystallised": false, "density_g_cm3": 6.019, "optical_permittivity_zz": 3.98, "gap_ev": {"r2scan": 3.505, "hse06": 4.483, "dielectric_dependent_pbe0": 5.228, "dielectric_dependent_pbe0_with_vibrations": 4.933}, "cations": {"Nd": {"anions_around": 6.214, "median_bond_angstrom": 2.404}, "Y": {"anions_around": 5.917, "median_bond_angstrom": 2.261}}, "largest_force_left_ev_angstrom": 0.048, "structure_from_learned_potential": {"lattice_angstrom": [[12.035, 0.0, 0.0], [0.0, 12.035, 0.0], [0.0, 0.0, 12.035]], "sites_fractional": [["O", 0.3632, 0.0005, 0.2874], ["Nd", 0.6931, 0.9619, 0.0777], ["Nd", 0.4541, 0.7153, 0.8905], ["O", 0.51, 0.3016, 0.9885], ["Nd", 0.303, 0.4329, 0.8818], ["O", 0.1916, 0.5378, 0.756], ["Y", 0.013, 0.8984, 0.0623], ["Nd", 0.4907, 0.2396, 0.6434], ["O", 0.6823, 0.3575, 0.3026], ["Y", 0.4067, 0.9077, 0.1304], ["Nd", 0.7537, 0.0163, 0.5759], ["O", 0.9977, 0.4886, 0.1984], ["O", 0.2431, 0.5639, 0.2953], ["O", 0.4968, 0.504, 0.1836], ["O", 0.5051, 0.0691, 0.1002], ["Nd", 0.0773, 0.6645, 0.269], ["O", 0.2818, 0.3459, 0.415], ["O", 0.7184, 0.0868, 0.2291], ["Nd", 0.5523, 0.0375, 0.3284], ["O", 0.7769, 0.5672, 0.4689], ["O", 0.2231, 0.9371, 0.0843], ["Nd", 0.2298, 0.4458, 0.5719], ["O", 0.1189, 0.6068, 0.51], ["O", 0.862, 0.2449, 0.1246], ["O", 0.8772, 0.3433, 0.8393], ["O", 0.3345, 0.0321, 0.7406], ["O", 0.6287, 0.298, 0.7677], ["O", 0.8885, 0.06, 0.439], ["O", 0.1616, 0.8321, 0.3272], ["Nd", 0.9757, 0.8911, 0.7315], ["Y", 0.1806, 0.0027, 0.251], ["Y", 0.3325, 0.5567, 0.1402], ["O", 0.9271, 0.4732, 0.6138], ["O", 0.0813, 0.8972, 0.8961], ["O", 0.4264, 0.1005, 0.5114], ["O", 0.5827, 0.8686, 0.2105], ["Y", 0.892, 0.1418, 0.2693], ["O", 0.3299, 0.314, 0.7181], ["Nd", 0.7203, 0.739, 0.412], ["Y", 0.2106, 0.7088, 0.643], ["O", 0.7632, 0.4483, 0.0517], ["O", 0.0337, 0.7259, 0.0878], ["O", 0.5446, 0.406, 0.5496], ["Nd", 0.3621, 0.2248, 0.1061], ["Nd", 0.2307, 0.9942, 0.5778], ["O", 0.1, 0.3198, 0.6526], ["Y", 0.3209, 0.1752, 0.3841], ["Nd", 0.9945, 0.8966, 0.4242], ["Nd", 0.488, 0.9161, 0.6389], ["O", 0.2951, 0.6078, 0.971], ["Nd", 0.7821, 0.1803, 0.8073], ["Y", 0.0137, 0.4536, 0.7685], ["O", 0.6128, 0.917, 0.4776], ["Nd", 0.6662, 0.2636, 0.1244], ["O", 0.3532, 0.5983, 0.5604], ["O", 0.8101, 0.2123, 0.608], ["Nd", 0.3519, 0.7171, 0.3919], ["Y", 0.5176, 0.5759, 0.6468], ["O", 0.687, 0.121, 0.9687], ["O", 0.1177, 0.347, 0.8922], ["O", 0.7543, 0.6468, 0.2261], ["O", 0.8522, 0.8339, 0.5567], ["Nd", 0.5015, 0.1108, 0.8981], ["Nd", 0.9502, 0.3777, 0.0194], ["O", 0.3036, 0.1384, 0.9399], ["O", 0.9962, 0.0004, 0.2173], ["Nd", 0.18, 0.1993, 0.7866], ["O", 0.9668, 0.556, 0.9268], ["Nd", 0.1425, 0.3692, 0.2688], ["Nd", 0.7491, 0.408, 0.6046], ["Y", 0.9477, 0.6431, 0.5583], ["Nd", 0.1213, 0.6797, 0.9068], ["Nd", 0.6332, 0.4497, 0.8918], ["Nd", 0.8272, 0.6535, 0.0372], ["O", 0.0748, 0.0732, 0.6782], ["O", 0.3955, 0.7294, 0.1789], ["O", 0.8425, 0.8538, 0.0266], ["O", 0.4638, 0.5278, 0.8139], ["Nd", 0.8283, 0.474, 0.2973], ["O", 0.9717, 0.2905, 0.3563], ["O", 0.0232, 0.6934, 0.7261], ["Nd", 0.5081, 0.418, 0.3551], ["O", 0.1, 0.8532, 0.582], ["O", 0.1538, 0.0841, 0.4279], ["O", 0.3331, 0.8313, 0.5479], ["O", 0.4388, 0.9079, 0.9455], ["Nd", 0.993, 0.2086, 0.5353], ["O", 0.9316, 0.7186, 0.3785], ["O", 0.5405, 0.6545, 0.3802], ["O", 0.5232, 0.7459, 0.7126], ["O", 0.6224, 0.6705, 0.0033], ["Y", 0.263, 0.9479, 0.8948], ["O", 0.2128, 0.1899, 0.2289], ["O", 0.27, 0.7832, 0.8061], ["Y", 0.5749, 0.6721, 0.1844], ["O", 0.8269, 0.0017, 0.7483], ["O", 0.2599, 0.3933, 0.1037], ["O", 0.6809, 0.5312, 0.7251], ["O", 0.4686, 0.2332, 0.2865], ["O", 0.5886, 0.0705, 0.7118]]}, "structure_after_r2scan": {"lattice_angstrom": [[11.714, -0.053, 0.164], [-0.053, 11.648, -0.034], [0.164, -0.034, 12.266]], "sites_fractional": [["O", 0.3638, 0.0059, 0.2815], ["Nd", 0.694, 0.9748, 0.0852], ["Nd", 0.461, 0.7123, 0.8923], ["O", 0.51, 0.3079, 0.0017], ["Nd", 0.2961, 0.4284, 0.8867], ["O", 0.1923, 0.5355, 0.7627], ["Y", 0.011, 0.9146, 0.0526], ["Nd", 0.4859, 0.2229, 0.6445], ["O", 0.6771, 0.3583, 0.3169], ["Y", 0.4073, 0.9092, 0.1277], ["Nd", 0.7566, 0.0066, 0.5809], ["O", 0.0025, 0.4924, 0.1862], ["O", 0.2297, 0.5659, 0.2847], ["O", 0.4936, 0.4972, 0.1885], ["O", 0.5072, 0.0747, 0.0929], ["Nd", 0.0717, 0.6761, 0.2466], ["O", 0.2874, 0.3585, 0.4121], ["O", 0.7133, 0.0921, 0.2366], ["Nd", 0.5515, 0.0266, 0.3373], ["O", 0.7824, 0.5587, 0.4618], ["O", 0.224, 0.9521, 0.0803], ["Nd", 0.2332, 0.4381, 0.5783], ["O", 0.1321, 0.5991, 0.5164], ["O", 0.8592, 0.2753, 0.1585], ["O", 0.8564, 0.349, 0.8499], ["O", 0.3349, 0.0381, 0.7277], ["O", 0.6047, 0.2721, 0.7894], ["O", 0.8865, 0.0589, 0.4417], ["O", 0.168, 0.8303, 0.3263], ["Nd", 0.9845, 0.8916, 0.7276], ["Y", 0.1769, 0.004, 0.2502], ["Y", 0.3325, 0.5542, 0.1353], ["O", 0.9288, 0.4707, 0.6149], ["O", 0.0858, 0.9028, 0.8888], ["O", 0.424, 0.0992, 0.5012], ["O", 0.5812, 0.8725, 0.214], ["Y", 0.8879, 0.1484, 0.2801], ["O", 0.328, 0.3151, 0.7153], ["Nd", 0.7251, 0.7323, 0.408], ["Y", 0.2189, 0.7055, 0.6451], ["O", 0.7559, 0.456, 0.0568], ["O", 0.0363, 0.7386, 0.0761], ["O", 0.5436, 0.3901, 0.5532], ["Nd", 0.3542, 0.2216, 0.1036], ["Nd", 0.2361, 0.9949, 0.5686], ["O", 0.0959, 0.3164, 0.6553], ["Y", 0.3228, 0.1819, 0.3759], ["Nd", 0.9998, 0.8968, 0.4285], ["Nd", 0.488, 0.9023, 0.6403], ["O", 0.2937, 0.6117, 0.9716], ["Nd", 0.7783, 0.1781, 0.8006], ["Y", 0.004, 0.4556, 0.771], ["O", 0.615, 0.9082, 0.481], ["Nd", 0.65, 0.272, 0.1426], ["O", 0.362, 0.5904, 0.5612], ["O", 0.8075, 0.2124, 0.608], ["Nd", 0.3395, 0.7058, 0.3906], ["Y", 0.5171, 0.5589, 0.6611], ["O", 0.7021, 0.132, 0.9738], ["O", 0.1038, 0.3374, 0.8906], ["O", 0.7605, 0.6529, 0.226], ["O", 0.8558, 0.8283, 0.5563], ["Nd", 0.5145, 0.1237, 0.9032], ["Nd", 0.9442, 0.381, 0.0198], ["O", 0.3108, 0.1508, 0.9299], ["O", 0.9903, 0.0014, 0.2169], ["Nd", 0.1793, 0.1971, 0.7788], ["O", 0.9635, 0.5606, 0.9299], ["Nd", 0.1396, 0.3782, 0.2714], ["Nd", 0.7505, 0.4055, 0.5836], ["Y", 0.9553, 0.6412, 0.5548], ["Nd", 0.1226, 0.6847, 0.9016], ["Nd", 0.6416, 0.4368, 0.8934], ["Nd", 0.8236, 0.6596, 0.0385], ["O", 0.0768, 0.0699, 0.6697], ["O", 0.3917, 0.7293, 0.1857], ["O", 0.8388, 0.8622, 0.0241], ["O", 0.4679, 0.5184, 0.828], ["Nd", 0.8319, 0.4664, 0.2866], ["O", 0.9716, 0.3061, 0.3687], ["O", 0.0251, 0.6903, 0.727], ["Nd", 0.5035, 0.4267, 0.3657], ["O", 0.1035, 0.8473, 0.5764], ["O", 0.1487, 0.0837, 0.4283], ["O", 0.3378, 0.8289, 0.5405], ["O", 0.4444, 0.9088, 0.9439], ["Nd", 0.9942, 0.2078, 0.5358], ["O", 0.9376, 0.7176, 0.3746], ["O", 0.5391, 0.6451, 0.3744], ["O", 0.5305, 0.7366, 0.7183], ["O", 0.6201, 0.6761, 0.007], ["Y", 0.2735, 0.9544, 0.889], ["O", 0.2066, 0.1952, 0.233], ["O", 0.2809, 0.7859, 0.8012], ["Y", 0.5747, 0.6696, 0.1879], ["O", 0.8314, 0.9983, 0.7479], ["O", 0.2518, 0.391, 0.0942], ["O", 0.6839, 0.512, 0.7207], ["O", 0.4709, 0.2381, 0.2749], ["O", 0.5936, 0.0588, 0.7024]]}, "run_times": ["r²SCAN and HSE06 on the channel's crystal in our DFT code (8 atoms): 8 s on 16 vCPUs (Intel Xeon).", "melt, quench and vibrations of the glass with PET-MAD, 6 runs (100 atoms): 1,674 to 1,857 s each on 4 vCPUs (AMD EPYC).", "r²SCAN relaxation of the glass in our DFT code, 6 runs (100 atoms): 216 to 1,035 s each on 16 vCPUs (Intel Xeon).", "levels of the glass in our DFT code, once with HSE06 and twice with dielectric-dependent PBE0, 6 runs (100 atoms): 353 to 1,358 s each on 16 vCPUs (Intel Xeon).", "melt and quench of the insulator on the channel with PET-MAD, 10 runs (270 atoms): 1,074 to 1,555 s each on 16 vCPUs (AMD EPYC).", "r²SCAN relaxation of the stack in our DFT code, 10 runs (366 atoms): 333 to 855 s each on 16 vCPUs (Intel Xeon)."]}